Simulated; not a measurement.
{"formula": "K3ReS4", "space_group": "Cmc2_1", "property": "magnetic ground state among collinear orders", "method": {"name": "r²SCAN+rVV10", "program": "dft", "known_error": "On insulators without a U in our tests, it told rightly whether a magnet has a net moment or is an antiferromagnet in 124 of 135, missed measured ordered moments by 0.4 μB on average, and gave an order to 9 of 22 that really have none. Its competing phases and elements may have used any of our builds. Put on one zero, their energies agreed within 0.13 meV per atom in nine of ten, but about one magnetic run in fifty ended in another state."}, "notes": ["The moments are spins alone, and a site's is that within a sphere whose radius is about 0.4 of its atom's shortest bond.", "A label such as S1 counts that element's sites, in the structure's order.", "The values with spin–orbit coupling rest on a further run, with no atom moved and the spins started along c. All the others leave it out.", "Without a U, the gap in r²SCAN+rVV10 of a compound with moments on an open d shell can be several times too narrow.", "With spin–orbit coupling a gap in r²SCAN+rVV10 is usually too narrow, so it needn't be nearer the real one than the gap without.", "The magnetic orders were compared without spin–orbit coupling, which is strong on Re, and can change which is lowest."], "caution": "Some of these results are doubtful; see the notes after them.", "values": {"magnetic_order": "antiferromagnetic", "kind_of_order_is_decided_in_this_method": true, "net_moment_μB_per_formula_unit": 0.0, "site_moments_μB": {"Re": [0.86, -0.86], "S1": [0.06, -0.06], "S2": [0.06, -0.06], "S3": [0.07, -0.07]}, "with_spin_orbit": {"sizes_of_spin_moments_μB": {"Re": 0.84}}, "without_it_on_the_same_k_points": {"sizes_of_spin_moments_μB": {"Re": 0.86}}, "list_of_orders": [{"order": "the ground state's order (spins opposed in all of the Re–Re pairs at 6.45 Å and all at 6.65 Å)", "energy_meV_per_magnetic_atom": -42}, {"order": "spins opposed in all of the Re–Re pairs at 6.45 Å and none at 6.65 Å", "energy_meV_per_magnetic_atom": -25}, {"order": "spins opposed in half of the Re–Re pairs at 6.45 Å and all at 6.65 Å", "energy_meV_per_magnetic_atom": -24}, {"order": "spins opposed in half of the Re–Re pairs at 6.45 Å and half at 6.65 Å", "energy_meV_per_magnetic_atom": -23}, {"order": "parallel spins", "energy_meV_per_magnetic_atom": 0}]}, "structure": {"cell": {"a": 10.431, "b": 11.22, "c": 7.547}, "sites": [["K", "4a", 0, 0.1948, 0], ["K", "8b", 0.2186, 0.4647, 0.0074], ["Re", "4a", 0, 0.2562, 0.5005], ["S", "4a", 0, 0.0776, 0.3717], ["S", "4a", 0, 0.3994, 0.2963], ["S", "8b", 0.1731, 0.2747, 0.6694]], "relaxed_in": "r²SCAN+rVV10", "starting_structure": "a calculated one from the Open Quantum Materials Database"}, "ground_state": {"method": "r²SCAN+rVV10", "program": "dft", "energy_above_hull_meV_per_atom": 27}, "notes_on_the_results": {"notes": ["By their coarse meshes of k-points, the list's energies can be several meV off.", "Spins are opposed in all of the Re–Re pairs at 6.44 Å and in all at 6.65 Å. The spins form alternating (001) layers, 3.8 Å apart. With its spins parallel, the net moment is 2.00 μB per formula unit, which counts the spin outside the spheres too.", "This is the lowest state found from eight collinear starts. The list's distances and energies, per Re, are from rougher runs with fewer k-points, on the structure relaxed from parallel spins. With the two compared states relaxed and with the full k-points, this state lies 42 meV per Re below parallel spins. The list leaves out further states, from −22 up."]}}